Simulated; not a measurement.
{"formula": "Ca2Y5Fe2", "space_group": "Cmce", "property": "altermagnetism and spin splitting", "method": {"name": "r²SCAN", "program": "dft", "known_error": "Its classing of a given order agreed with a second analysis for all 137 antiferromagnets in our tests, so it is as sure as the calculated order and structure."}, "notes": ["The remaining notes are on the crystal's structure and ground state.", "r²SCAN puts the magnetic metals Cr, Fe and Co too low in energy beside many of their compounds, so one that has been made can seem unstable, most of all where that element is among its competing phases.", "r²SCAN can give a metal moments that are too large, or that the real one lacks, and can choose the wrong order."], "caution": "The crystal's structure or ground state is in some doubt; see the notes after the results.", "values": {"is_altermagnet": false, "largest_spin_moment_within_a_sphere_μB": 2.41, "best_other_order_less_best_altermagnet_meV_per_magnetic_atom": -84}, "structure": {"cell": {"a": 20.384, "b": 7.392, "c": 7.365}, "sites": [["Ca", "8d", 0.2328, 0, 0], ["Y", "4a", 0, 0, 0], ["Y", "16g", 0.1003, 0.1825, 0.3188], ["Fe", "8f", 0, 0.1074, 0.6074]], "relaxed_in": "r²SCAN", "starting_structure": "a calculated one from the Alexandria database"}, "ground_state": {"method": "r²SCAN", "program": "dft", "energy_above_hull_meV_per_atom": 117, "magnetic_order": "antiferromagnetic"}, "notes_on_the_results": {"notes": ["In the calculated order, spins are parallel out to 2.24 Å, and opposed in half of the Fe–Fe pairs at 4.25 Å and in all at 6.00 Å. The real crystal's pattern can be another.", "It isn't an altermagnet, since a translation takes one spin's atoms to the other's, which makes the two spins' bands the same at every k-point. Of the orders that were searched, the best altermagnet lies 84 meV per Fe higher. That compares the best order of each sort on the structure and k-points of the search's rougher runs, and so leaves out what each gains by relaxing.", "The remaining notes are on the crystal's structure and ground state.", "In its magnetic order, a distortion strains the crystal by up to 0.8% and shifts atoms by up to 0.06 Å, which is averaged out in the structure that is given."]}}